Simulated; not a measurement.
{"formula": "Sc3Zn3O", "space_group": "Fd-3m", "property": "Bader charges", "method": {"name": "r²SCAN, with Bader's analysis of the density", "program": "our DFT code", "known_error": "In our tests on over 100 crystals, our DFT code's and VASP's mean charges of an element differed by 0.01 e in the median, and by about 0.3 e at most, in perchlorates, where our DFT code's match a calculation with all the electrons."}, "notes": ["Sites are numbered by element in the order of the structure's list, and are given only where an element's atoms differ by 0.05 e or more.", "A Bader charge is not an oxidation state: in a salt it's usually smaller, and in an alloy it also counts how the atoms share the space.", "Our own script averages the atoms' charges, and gives any maximum of the density on a bond between two like atoms of a non-metal or metalloid to those atoms.", "Electrons between the atoms, as in an electride, count as an atom's unless the density has a maximum there."], "structure": {"origin_choice": 2, "cell": {"a": 11.955}, "sites": [["Sc", "48f", 0.4367, 0.125, 0.125], ["Zn", "16c", 0, 0, 0], ["Zn", "32e", 0.2061, 0.2061, 0.2061], ["O", "16d", 0.5, 0.5, 0.5]], "relaxed_in": "r²SCAN", "starting_structure": "a calculated one from the Alexandria database"}, "values": {"mean_charges_e": {"Sc": 1.47, "Zn": -0.87, "O": -1.55}, "charges_of_unlike_sites_e": {"Zn1": -0.62, "Zn2": -1.0}, "mean_basin_volumes_Å3": {"Sc": 11.7, "Zn": 19.2, "O": 12.3}, "electrons_outside_the_atoms_per_formula_unit": 0.24}, "ground_state": {"method": "r²SCAN", "program": "our DFT code", "energy_above_hull_meV_per_atom": 0, "magnetic_order": "none"}, "notes_on_the_results": {"notes": ["The density has maxima away from the nuclei, whose 0.24 electrons per formula unit belong to no atom."]}, "run_times": {"this_property": ["Our DFT code, r²SCAN single point with Bader charges (28 atoms, 6×6×6 k-mesh): 25 s on 16 vCPUs (AMD EPYC)."]}}